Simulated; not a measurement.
{"formula": "Ag2In8Ga", "space_group": "C2/m", "property": "relaxed structure and formation energy", "method": {"name": "r²SCAN", "program": "dft", "known_error": "On alloys and other crystals with few anions or none in our tests, it missed measured formation enthalpies by 0.05 eV per atom and volumes by 1.5% on average. Its competing phases and elements may have used any of our builds. Put on one zero, their energies agreed within 0.13 meV per atom in nine of ten, but about one magnetic run in fifty ended in another state."}, "notes": ["The hull is built from a list of measured and predicted phases of these elements, in the same method. Most of those were relaxed by a learned potential and then loosely by DFT, which in a few left the potential's cell as it was.", "In our tests the cohesive energies of 22 transition metals missed by 0.4 eV per atom on average, and a compound carries its elements' errors in proportion.", "The states at the Fermi level are averaged over about 0.1 eV.", "A label such as In1 counts that element's sites, in the structure's order.", "The formation energy is relative to fcc Ag, tetragonal In and α-Ga.", "Our list of phases has no other structure of this formula, so none was compared."], "values": {"formation_energy_eV_per_atom": 0.018, "energy_above_hull_meV_per_atom": 61, "cohesive_energy_eV_per_atom": 2.51, "band_gap_eV": 0.0, "states_at_fermi_level_per_eV_per_atom": 0.36, "unenhanced_sommerfeld_coefficient_mJ_per_K2_per_mol_of_atoms": 0.85, "density_g_per_cm3": 7.42, "volume_Å3_per_atom": 24.5, "magnetic_order": "none", "dimensions_of_bonding": 3, "is_polar": false, "nearest_neighbours_Å": {"In–Ga": 2.8, "Ag–Ag": 2.87, "Ag–In": 2.89}, "neighbours": {"Ag": "2 Ag at 2.87 Å and 7 In at 2.89 to 3.16 Å", "In1": "1 Ga at 2.80 Å and 8 In at 3.08 to 3.52 Å", "In2": "3 Ag (2 at 2.89 and 1 at 2.96 Å), 1 Ga at 3.08 Å and 4 In (1 at 3.08, 2 at 3.14 and 1 at 3.17 Å)", "In3": "4 Ag (1 at 2.93, 2 at 2.95 and 1 at 3.16 Å) and 4 In (2 at 3.11 and 2 at 3.30 Å)", "In4": "2 Ga at 2.87 Å and 7 In at 3.00 to 3.52 Å", "Ga": "8 In (2 at 2.80, 4 at 2.87 and 2 at 3.08 Å)"}, "lowest_mixture_of_other_formulas": [{"formula": "AgIn2", "space_group": "Fm-3m", "share_of_atoms": 0.545, "formation_energy_eV_per_atom": -0.066, "structure_is_by_analogy": true}, {"formula": "In", "space_group": "Cmce", "share_of_atoms": 0.364, "formation_energy_eV_per_atom": -0.019, "lies_below_the_elements_reference": true, "structure_is_by_analogy": true}, {"formula": "Ga", "share_of_atoms": 0.091}], "energy_above_that_mixture_meV_per_atom": 61}, "structure": {"cell": {"a": 20.7, "b": 4.39, "c": 5.961, "beta": 84.32}, "sites": [["Ag", "4i", 0.2687, 0, 0.8527], ["In", "4i", 0.0954, 0, 0.6325], ["In", "4i", 0.1411, 0, 0.124], ["In", "4i", 0.2983, 0, 0.3622], ["In", "4i", 0.4629, 0, 0.7289], ["Ga", "2a", 0, 0, 0]], "relaxed_in": "r²SCAN", "before_relaxation": {"source": "a calculated one from the Alexandria database", "space_group": "C2/m", "cell": {"a": 20.921, "b": 4.611, "c": 5.84, "beta": 94.68}, "sites": [["Ag", "4i", 0.2615, 0, 0.8523], ["In", "4i", 0.0883, 0, 0.6381], ["In", "4i", 0.1499, 0, 0.1465], ["In", "4i", 0.3054, 0, 0.3868], ["In", "4i", 0.4567, 0, 0.7155], ["Ga", "2a", 0, 0, 0]]}}, "notes_on_the_results": {"notes": ["DFT reaches this structure both by itself and after a learned potential has taken the relaxation's first steps. No distortion of lower symmetry was looked for, except any that an order of spins or orbitals brings, so the crystal may be unstable against one.", "The AgIn₂ in the mixture lies 19 meV per atom below a measured form, which is in space group I4/mcm (COD 1509415).", "No moments survive from a start with parallel spins."]}, "run_times": {"relaxation_and_ground_state": ["The learned potential PET-MAD, first guess at the structure, which DFT may not use (11 atoms): 13 s on 4 vCPUs (AMD EPYC).", "r²SCAN single point, 4 runs (11 atoms): from 7 s (120 k-points, light settings) to 17 s (36 k-points, spin-polarised) on 4 vCPUs (AMD EPYC), summing to 46 s.", "r²SCAN single point, 4 runs (11 atoms): from 7 s (120 k-points, spin-polarised, light settings) to 16 s (336 k-points) on 16 vCPUs (AMD EPYC), summing to 49 s.", "r²SCAN relaxation, 7 runs (11 atoms): from 9 s (60 k-points, 4 steps) to 42 s (144 k-points, 18 steps) on 16 vCPUs (AMD EPYC), summing to 3.0 min.", "r²SCAN single point with band energies (11 atoms, 200 k-points, bands at 276 k-points): 26 s on 16 vCPUs (AMD EPYC).", "Together these used 72 vCPU-minutes."]}}